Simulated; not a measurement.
{"formula": "C7H11NO8Sr", "space_group": "P-1", "property": "band gap under pressure", "method": {"name": "r²SCAN+rVV10, from cells of slightly less and more volume with the shape and atoms relaxed, at 0 K", "program": "dft", "known_error": "In our tests of r²SCAN on nine mostly stiff crystals without moments, the gap's dE/d ln V was on average 1.0 eV from the measured one and its dE/dP 7 meV per GPa, though a soft crystal's error per GPa can be many times that."}, "notes": ["Its molecules, chains or layers are only weakly bound to one another, so the modulus, and any slope per GPa, is rough.", "The remaining notes are on the crystal's structure and ground state.", "The gap in r²SCAN+rVV10 is typically 20 to 30% too narrow, by our tests."], "caution": "Some of these results are doubtful; see the notes after them.", "structure": {"cell": {"a": 6.901, "b": 8.373, "c": 10.628, "alpha": 62.53, "beta": 73.43, "gamma": 71.05}, "sites": [["Sr", "2i", 0.2191, 0.4172, 0.0994], ["C", "2i", 0.2285, 0.088, 0.6883], ["C", "2i", 0.272, 0.6462, 0.5312], ["C", "2i", 0.3229, 0.5982, 0.7718], ["C", "2i", 0.376, 0.6735, 0.6117], ["C", "2i", 0.406, 0.1803, 0.6077], ["C", "2i", 0.4822, 0.7842, 0.3215], ["C", "2i", 0.4624, 0.2368, 0.4599], ["O", "2i", 0.0343, 0.2227, 0.042], ["O", "2i", 0.1344, 0.0562, 0.6207], ["O", "2i", 0.1504, 0.1391, 0.3336], ["O", "2i", 0.1724, 0.646, 0.2121], ["O", "2i", 0.1763, 0.5155, 0.8311], ["O", "2i", 0.1806, 0.0497, 0.8227], ["O", "2i", 0.43, 0.6154, 0.8414], ["O", "2i", 0.4855, 0.8084, 0.9957], ["N", "2i", 0.3249, 0.6996, 0.3893], ["H", "2i", 0.0381, 0.8796, 0.9023], ["H", "2i", 0.059, 0.0714, 0.3328], ["H", "2i", 0.0523, 0.7488, 0.1877], ["H", "2i", 0.1409, 0.1836, 0.9734], ["H", "2i", 0.1467, 0.1069, 0.4351], ["H", "2i", 0.1446, 0.5767, 0.5835], ["H", "2i", 0.2217, 0.6582, 0.2876], ["H", "2i", 0.3845, 0.7433, 0.072], ["H", "2i", 0.3979, 0.9042, 0.9256], ["H", "2i", 0.3817, 0.2122, 0.3994], ["H", "2i", 0.5205, 0.8237, 0.2062]], "relaxed_in": "r²SCAN+rVV10", "starting_structure": "a measured one from the Crystallography Open Database"}, "values": {"gap_slope_with_pressure_meV_per_GPa": -26.5, "gap_slope_with_log_volume_eV": 0.73, "least_direct_gap_slope_with_log_volume_eV": 0.65, "hydrostatic_bulk_modulus_GPa": 27.6}, "ground_state": {"method": "r²SCAN+rVV10", "program": "dft", "energy_above_hull_meV_per_atom": 113, "band_gap_eV": 3.9, "magnetic_order": "none"}, "notes_on_the_results": {"notes": ["With 2% less and more volume (steps of 0.02 in ln V), and the shape and atoms relaxed, the pressure changes by +0.59 and −0.52 GPa, which is a bulk modulus of 27.6 GPa. Each 1% of volume changes a by 0.22%, b by 0.43% and c by 0.09%, and the angles too.", "The r²SCAN+rVV10 gap changes by −18 meV when squeezed and by +11 meV when stretched, so dE/d ln V is 0.73 eV and dE/dP is −26.5 meV per GPa. The two sides differ, so that slope is rough.", "The least direct gap changes by −14 meV when squeezed and by +12 meV when stretched, so its dE/d ln V is 0.65 eV and its dE/dP is −23.4 meV per GPa.", "A slope of under 1 eV in the volume is within the method's error, so even its sign is unsure.", "The remaining notes are on the crystal's structure and ground state.", "Its volume ends 5% smaller than in the measured structure from which it began. The calculation leaves out thermal and zero-point expansion."]}, "run_times": {"this_property": ["r²SCAN+rVV10 relaxation in a fixed cell, 11 runs (56 atoms, 90 k-points): from 28 s (4 steps) to 1.9 min (7 steps) on 16 vCPUs, summing to 12 min.", "r²SCAN+rVV10 single point with band energies, 3 runs (56 atoms, 24 k-points, bands at 52 k-points): 14 to 16 s each on 16 vCPUs (AMD EPYC), summing to 46 s.", "Together these used 3.3 vCPU-hours."]}}